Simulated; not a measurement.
{"formula": "C9H6BrClO", "space_group": "P2_1/c", "property": "band gap", "method": {"name": "HSE06, without phonons or spin–orbit coupling, but for the values that name the coupling", "program": "dft", "known_error": ""}, "notes": ["Coordinates of k are in the reciprocal axes of the conventional cell."], "structure": {"cell": {"a": 7.551, "b": 8.101, "c": 15.291, "beta": 116.66}, "sites": [["C", "4e", 0.1775, 0.1589, 0.2838], ["C", "4e", 0.1858, 0.1425, 0.4552], ["C", "4e", 0.2115, 0.0779, 0.3779], ["C", "4e", 0.2178, 0.0389, 0.5333], ["C", "4e", 0.271, 0.5863, 0.8798], ["C", "4e", 0.2722, 0.6265, 0.0344], ["C", "4e", 0.2846, 0.0469, 0.2429], ["C", "4e", 0.2981, 0.621, 0.7928], ["C", "4e", 0.3002, 0.6909, 0.9576], ["H", "4e", 0.02, 0.1666, 0.2336], ["H", "4e", 0.1423, 0.23, 0.9548], ["H", "4e", 0.1983, 0.0869, 0.5947], ["H", "4e", 0.2926, 0.7041, 0.096], ["H", "4e", 0.3465, 0.6822, 0.4581], ["H", "4e", 0.4357, 0.0903, 0.2646], ["O", "4e", 0.3295, 0.7524, 0.7641], ["Br", "4e", 0.2677, 0.1102, 0.7995], ["Cl", "4e", 0.1696, 0.0341, 0.1131]], "relaxed_in": "r²SCAN+rVV10", "starting_structure": "a measured one from the Crystallography Open Database"}, "values": {"band_gap_eV": 3.71, "gap_type": "indirect", "valence_top_at": "zone-boundary point k = (0.5, 0.5, 0)", "conduction_bottom_at": "Γ", "least_direct_gap_eV": 3.74, "least_direct_gap_at": "Γ", "band_gap_with_spin_orbit_eV": 3.7}, "ground_state": {"method": "r²SCAN+rVV10", "program": "dft", "energy_above_hull_meV_per_atom": 219, "band_gap_eV": 2.93, "magnetic_order": "none"}, "notes_on_the_results": {"notes": ["The gap with spin–orbit coupling is HSE06's, less the 0.01 eV that the coupling takes from the gap in r²SCAN on this structure.", "The remaining notes are on the crystal's structure and ground state.", "Its volume ends 7% smaller than in the measured structure from which it began. The calculation leaves out thermal and zero-point expansion."]}, "run_times": {"this_property": ["HSE06 single point with band energies (72 atoms, 12 k-points, bands at 6 k-points): 53 s on 32 vCPUs (Intel Xeon).", "r²SCAN single point, 2 runs (72 atoms): 13 s (12 k-points) and 33 s (48 k-points) on 16 vCPUs (Intel Xeon).", "r²SCAN single point with band energies, 3 runs (72 atoms, 12 k-points): from 26 s (bands at 28 k-points) to 80 s (bands at 80 k-points) on 16 vCPUs (Intel Xeon), summing to 2.2 min.", "r²SCAN+SOC single point with band energies (72 atoms, 12 k-points, with a search for the band edges over many further k-points): 35 s on 16 vCPUs (Intel Xeon).", "Together these used 85 vCPU-minutes.", "Of these, the runs added for a study of the band edges with spin–orbit coupling (methods run: r²SCAN, r²SCAN+SOC) used 57 vCPU-minutes.", "A calculation may also rest on runs that weren't added for it."]}}